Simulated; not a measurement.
{"title": "Selective deposition: a molecule's loss from a full layer of Hacac [acetylacetone (enol)] on amorphous TiO₂ with 4.1 OH per nm², by heat", "notation": "A star marks what is bound to the surface. Where an atom or a bond is called the face's, it may be the layer's.", "scope": "Only a few sorts of loss were searched, and “the by-product” is whatever leaves the layer. The molecule's going back as it came isn't among them. A step that takes a proton of the face's was tried only for a molecule with one nearby. No other isomer of what leaves was searched.", "series": [{"series": "Selective deposition: a molecule's loss from a layer of Hacac [acetylacetone (enol)] on each surface, by heat", "what_changes": "the surface"}, {"series": "Selective deposition: a molecule's loss from a layer of each inhibitor on amorphous TiO₂ with 4.1 OH per nm², by heat", "what_changes": "the inhibitor"}], "method": {"slab": "The slab is a free film of fixed area, which a learned potential quenched from the melt and r²SCAN+rVV10 relaxed. Its lower part is held, and its back is bare. r²SCAN+rVV10 chose the places of three split water molecules on top, and found none of the potential's annealed forms lower. It carries a layer of C₅H₇O₂ from Hacac, held by O–Ti bonds, in place of some of the face's OH (Hacac + OH* → C₅H₇O₂* + H₂O), with 3 in the cell, or 2.0 per nm². Learned potentials proposed that packing, and it's full by our own criterion. For each sort of loss up to three molecules were tried, from the half that the potential finds better held (or the nearest pairs, for a disulfide), and the easiest is given. A weaker one may go sooner, and the last ones later. For this record DFT relaxed all but the 47 held atoms of the slab's 153 (Ti₃₆C₁₅H₂₄O₇₈), in a periodic cell of 13.00 by 13.00 Å at 120° (1.46 nm²) that is 30 Å high.", "dft": "Plane-wave PAW DFT, with a cutoff of 540 eV (around which the plane waves fade out), the Γ point alone, Gaussian smearing of 0.01 eV and a dipole correction. Each gas is one molecule in a box, at the same cutoff. Structures were converged on r²SCAN+rVV10's own forces, to 0.03 eV/Å unless a doubt says otherwise, by our optimiser, in which a learned potential only chooses the next point. Each energy is then a single point with a search for lower electronic states, magnetic ones included. The values in HSE06-D3(BJ), optB88-vdW, rev-vdW-DF2 and ωB97M-V are such single points on r²SCAN+rVV10's structures, and not those methods' own minima or saddles.", "search_for_reactions": "The sorts of reaction were chosen by rule, from the molecule's groups and the face's sites. Each was searched with the potential PET-MAD (PET-MAD-S 1.6, learned from r²SCAN without spin), with D3(BJ) added, from many conformers at a few sites of each kind, by climbing from half-made bonds and by driving them. DFT followed the likeliest paths of the likeliest sorts, going by their tops and by how firmly their products are held. A product is its own path's, and a lower one may lie at another site. A saddle has a negative curvature in DFT, and was followed down on both sides. No barrier was searched for between the layer and a path's own start. A lower path, or another reaction altogether, may exist.", "warnings": "The optimiser's points go through the program's interface for dynamics, which can warn of a trajectory's energy whenever the search jumps to an unrelated structure. A real change of electronic state at a given structure shows against its single point, and is then listed as a doubt.", "states": "All of these are r²SCAN+rVV10's, unless a key names another method. An atom's number is its place in the cell, and a bonded neighbour is any atom within about 1.3 times the sum of the covalent radii, which at a saddle can be a mere contact. Energies count from the surface before the step, with any arriving gas far away. An imaginary wavenumber is from DFT's curvature along a direction that the optimiser's model gave, so its size is a lower limit. A slab's gap and edges are those of the whole thin slab at its k-points, surface states and underside included, so they aren't the material's own. Where a molecule has no bound empty level, its LUMO is a state of its box. The dipole is the whole cell's, and is positive where its positive end is on top. Lists of vibrations hold the other atoms still, and so can give a smaller imaginary one. Positions are those of the molecule and the atoms that hold it, with the vacuum along +z."}, "known_errors": ["This method's transition states missed our check against measurements: r²SCAN+rVV10 put 18 of 19, mostly of small molecules on silicon and metals, lower against the gas than experiments do, and was off by 0.38 eV on average (76% of their mean size, or 3.7 decades in a rate at 250 °C), and rev-vdW-DF2 by 0.30 eV (59%). A second check judged r²SCAN+rVV10's mean errors by pass marks that we fixed beforehand. Its measurements are mostly of small molecules, and its desorptions mostly of weakly bound ones, near 200 K. The 55 free-energy barriers to desorption from metals were 22% off, mostly too high, which passes, but is no better than guessing one value for all (rev-vdW-DF2 was 30% off, mostly too low, and misses). Without Au and Ag r²SCAN+rVV10's error is 32%, which would miss. The 31 on bare oxides and graphite were 18% off, which passes (rev-vdW-DF2 was 29% off, and misses). The 20 prefactors of desorption were 1.5 decades off, mostly too high, which only just passes, but is no better than guessing one value for all. The 16 free-energy barriers to a first reaction on metals were 26% off, mostly too low, which misses (rev-vdW-DF2 was 26% off, mostly too low, and misses). The 14 free-energy barriers to a layer's decomposition on metals were 51% off, mostly too high, which misses, and is no better than guessing one value for all (rev-vdW-DF2 was 50% off, and misses). The worst was four times too high, in a perfect layer that left its fragments no free site, and 3 more layers gave no value. The 10 chances that a precursor reacts at a collision were 4.2 decades off, too high in 8, which misses, and is no better than guessing one value for all (rev-vdW-DF2 was 4.0 decades off, too high in 8, and misses). About half of those references are our estimates from the dose that saturates a face, whereas the calculation is for its best site. The 12 chances that H₂ or CH₄ reacts at a collision with a metal were 1.6 decades off, too high in 12, which passes (rev-vdW-DF2 was 1.0 decades off, too high in 10, and passes). The 43 full layers' densities were 27% off, which misses. On metals the outcome was right for 42 of 43 molecules that react on heating, and 18 of 27 that leave whole, which misses. Another 5 of its slowest cases hadn't ended. No rate was checked for a precursor of Mo, Ru or Hf, on a native oxide, or for any precursor on a layer.", "Outside the rates, energies are electronic ones, extrapolated to no smearing, with no zero-point, thermal or entropy terms and no spin–orbit coupling. They hold for this slab and coverage, and the slab's size wasn't varied for this case.", "The layer is one small, perfect patch, and its neighbours' rearranging adds noise to every energy. A molecule beside a gap, a step or an earlier loss may go much sooner. One that has made further bonds to the face or to its neighbours, which this layer leaves out, may go much later.", "These are calculated steps on ideal slabs, and no forecast of whether or where a film grows, even where the methods agree. A rule that we built on such steps called 22 of 50 published cases of selective deposition rightly (44%), where always saying “no selectivity” gets 25."], "doubts": ["Some of these results are doubtful; see the notes after them."], "reactions": [{"sort": "leaving with a proton of the face's", "equation": "C₅H₇O₂* + H* → Hacac", "reacting_bonds": {"where_the_path's_search_began": "with the proton of an OH bonded to two Ti, for the second molecule that was tried", "bonds_to_form": ["H110–O128"], "bonds_to_break": ["O102–H110"], "bonds_free_to_break_or_stay": ["O128–Ti100", "O132–Ti100"]}, "outcome": "One saddle was found on the path.", "doubts": ["Some of these results are doubtful; see the notes after them."], "values": [{"quantity": "energy of the highest saddle, from the surface before it", "eV": {"HSE06-D3(BJ)": 0.39, "optB88-vdW": 0.34, "rev-vdW-DF2": 0.4, "ωB97M-V": 0.49}}, {"quantity": "reaction energy with all the products on the surface, from the surface before it", "eV": {"HSE06-D3(BJ)": 0.27, "optB88-vdW": 0.2, "rev-vdW-DF2": 0.27, "ωB97M-V": 0.29}}, {"quantity": "reaction energy with the by-product in the gas, from the surface before it", "eV": {"r²SCAN+rVV10": 1.89, "HSE06-D3(BJ)": 1.9, "optB88-vdW": 1.81, "rev-vdW-DF2": 1.53, "ωB97M-V": 2.01}, "agreement": "The slab's 5 methods with dispersion agree on the sign, and span 0.48 eV, or 25% of r²SCAN+rVV10's value."}, {"quantity": "desorption energy of the by-product, which includes the surface's relaxation afterwards, with no barrier searched for", "eV": {"r²SCAN+rVV10": 1.56, "HSE06-D3(BJ)": 1.63, "optB88-vdW": 1.61, "rev-vdW-DF2": 1.26, "ωB97M-V": 1.72}, "agreement": "The slab's 5 methods with dispersion agree on the sign, and span 0.46 eV, or 29% of r²SCAN+rVV10's value."}], "states": [{"state": "the path's start", "is": "a minimum", "energy_eV": 0.46, "lengths_Å": {"H110–O128": 1.37, "O102–H110": 1.06, "O128–Ti100": 3.26, "O132–Ti100": 1.9}}, {"state": "the saddle", "is": "a saddle", "lengths_Å": {"H110–O128": 1.26, "O102–H110": 1.14, "O128–Ti100": 3.16, "O132–Ti100": 1.92}, "angles_deg": {"O102–H110–O128": 165, "Ti100–O128–H110": 102}, "imaginary_wavenumber_per_cm": 153, "bonded_neighbours_Å": {"Ti100": "O11 1.74, O89 1.89, O71 1.89, O132 1.92, O50 2.13", "O102": "H110 1.14, Ti49 1.84, Ti28 2.03", "H110": "O102 1.14, O128 1.26", "O128": "H110 1.26, C127 1.26", "O132": "C130 1.30, Ti100 1.92"}, "bader_charges_e": {"Ti100": 2.33, "O102": -1.21, "H110": 0.66, "O128": -1.23, "O132": -1.21}, "gap_eV": {"r²SCAN+rVV10": 2.51, "HSE06-D3(BJ)": 3.46}, "dipole_e_Å": 1.53}, {"state": "the path's end", "is": "a minimum", "lengths_Å": {"H110–O128": 0.98, "O102–H110": 1.78, "O128–Ti100": 3.18, "O132–Ti100": 1.98}, "bonded_neighbours_Å": {"Ti100": "O11 1.73, O89 1.87, O71 1.89, O132 1.98, O50 2.09", "O102": "Ti49 1.77, Ti28 1.93", "H110": "O128 0.98", "O128": "H110 0.98, C127 1.30", "O132": "C130 1.28, Ti100 1.98"}, "bader_charges_e": {"Ti100": 2.32, "O102": -1.13, "H110": 0.65, "O128": -1.2, "O132": -1.22}, "gap_eV": {"r²SCAN+rVV10": 2.7, "HSE06-D3(BJ)": 3.63}, "dipole_e_Å": 1.59}, {"state": "the surface after the step", "is": "a minimum", "bonded_neighbours_Å": {"Ti100": "O11 1.74, O71 1.81, O89 1.82, O50 1.91", "O102": "Ti49 1.77, Ti28 1.86"}, "bader_charges_e": {"Ti100": 2.27, "O102": -1.08}, "gap_eV": {"r²SCAN+rVV10": 2.48, "HSE06-D3(BJ)": 3.44}, "band_edges_from_the_vacuum_eV": {"r²SCAN+rVV10": {"highest_filled": -5.79, "lowest_empty": -3.31}, "HSE06-D3(BJ)": {"highest_filled": -6.28, "lowest_empty": -2.84}}, "dipole_e_Å": 1.4}, {"state": "the leaving gas", "is": "a molecule of C₅H₈O₂", "lengths_Å": {"H110–O128": 1.03}, "bonded_neighbours_Å": {"H110": "O128 1.03", "O128": "H110 1.03, C127 1.31", "O132": "C130 1.25"}, "bader_charges_e": {"H110": 0.64, "O128": -1.2, "O132": -1.2}, "homo_lumo_gap_eV": {"r²SCAN+rVV10": 4.08, "HSE06-D3(BJ)": 4.95}}], "vibrations_at_its_top": {"method": "r²SCAN+rVV10, harmonic, with imaginary wavenumbers written as negative", "moving_atoms": "C5H8O2", "zero_point_energy_less_the_reactants_eV": -0.12, "wavenumbers_per_cm": [3194, 3143, 3137, 3089, 3086, 3027, 3019, 1641, 1556, 1488, 1463, 1446, 1445, 1427, 1379, 1372, 1370, 1275, 1203, 1091, 1047, 1042, 1028, 1021, 971, 950, 803, 758, 655, 631, 559, 501, 465, 398, 371, 257, 177, 160, 148, 107, 102, 80, 57, 50, -31]}, "positions_Å": {"the saddle": "O11 -1.13 9.16 14.03; Ti28 2.78 9.92 15.74; Ti49 2.58 13.41 15.94; O50 0.57 6.96 13.91; O71 -1.55 6.78 15.48; O89 1.38 8.89 15.56; Ti100 -0.38 8.26 15.31; O102 1.89 11.74 15.62; H110 0.79 11.66 15.91; C126 -1.79 13.13 16.07; C127 -1.50 11.70 16.40; O128 -0.33 11.25 16.31; C129 -2.55 10.84 16.82; C130 -2.35 9.50 17.09; C131 -3.45 8.65 17.63; O132 -1.21 8.92 16.91; H133 -1.58 13.28 15.01; H134 -1.12 13.78 16.64; H135 -2.82 13.40 16.26; H136 -3.54 11.25 16.93; H137 -3.64 7.81 16.95; H138 -3.13 8.22 18.58; H139 -4.38 9.20 17.76", "the surface after the step": "O11 -1.20 9.10 13.90; Ti28 2.65 10.00 15.77; Ti49 2.57 13.39 15.98; O50 0.56 6.80 13.81; O71 -1.58 7.03 15.64; O89 1.15 8.98 15.68; Ti100 -0.26 8.08 14.96; O102 2.02 11.74 15.62"}, "notes_on_the_results": {"doubts": ["The path's start lies 0.46 eV above the surface before the step. No path up to it was converged, so a higher saddle may lie there."]}}], "rates": {"about": "Rates are by transition-state theory, from each named method's energies on r²SCAN+rVV10's structures, with a value for each temperature. The spread is the range of the methods' logarithms. rev-vdW-DF2 and optB88-vdW are close kin, so their agreement shows little. Gases are ideal, with their translation, rigid rotation, symmetry number and spin. Calculated vibrations are r²SCAN+rVV10's harmonic ones, of the whole molecule and of the surface's light atoms that it engages. A small imaginary one counts as real, and any under 50 cm⁻¹ is raised to that. Every site is taken to cover 0.2 nm², to match the calculated one, to ignore its neighbours and to trap each molecule that strikes it while it's empty. Desorption follows from that by detailed balance. “At once” marks a constant over kT/h, about 10¹³ s⁻¹, where this theory fails and no spread is given. A reaction's rate is how fast an unreacted site is converted for good, if that were its only reaction. A layer's group that leaves as a molecule counts as lost only once it's in the gas. Tunnelling, other conformers and a weakly bound molecule's free gliding are left out, so the spread isn't the whole error. These are single steps on an ideal face, and not rates of growth.", "celsius": [150, 250, 350, 450], "reactions": [{"equation": "C₅H₇O₂* + H* → Hacac", "vibrations": "calculated", "over_its_transition_state": {"log10_prefactor_per_second_at_250_C": 12.9, "arrhenius_activation_energy_eV_at_250_C": {"r²SCAN+rVV10": 0.36, "rev-vdW-DF2": 0.29, "optB88-vdW": 0.24, "HSE06-D3(BJ)": 0.28, "ωB97M-V": 0.39}, "log10_rate_constant_per_second": {"rev-vdW-DF2": [10.2, 10.6, 11.0], "optB88-vdW": [10.1, 10.7, 11.0, 11.3], "HSE06-D3(BJ)": [9.6, 10.3, 10.7, 11.0], "ωB97M-V": [8.4, 9.2, 9.8, 10.3]}}, "log10_reverse_rate_constant_per_second": {"rev-vdW-DF2": [12.5, 12.5], "optB88-vdW": [12.1, 12.2], "HSE06-D3(BJ)": [12.5, 12.5, 12.6, 12.6], "ωB97M-V": [11.5, 11.7, 11.8, 11.9]}, "desorption_of_its_by_product": {"log10_prefactor_per_second_at_250_C": 18.1, "arrhenius_activation_energy_eV_at_250_C": {"r²SCAN+rVV10": 1.44, "rev-vdW-DF2": 1.14, "optB88-vdW": 1.49, "HSE06-D3(BJ)": 1.51, "ωB97M-V": 1.6}, "log10_rate_constant_per_second": {"r²SCAN+rVV10": [0.9, 4.2, 6.4, 8.0], "rev-vdW-DF2": [4.5, 7.1, 8.8, 10.1], "optB88-vdW": [0.3, 3.7, 6.0, 7.6], "HSE06-D3(BJ)": [0.0, 3.5, 5.8, 7.5], "ωB97M-V": [-1.0, 2.7, 5.1, 6.9], "spread": [5.5, 4.4, 3.7, 3.2]}}, "log10_rate_per_site_per_second": {"r²SCAN+rVV10": [-2.7, 1.3, 4.1, 6.0], "rev-vdW-DF2": [1.6, 4.8, 7.0, 8.5], "optB88-vdW": [-1.7, 2.1, 4.7, 6.6], "HSE06-D3(BJ)": [-2.9, 1.2, 4.0, 5.9], "ωB97M-V": [-4.1, 0.2, 3.1, 5.2], "spread": [5.7, 4.6, 3.9, 3.3]}}]}, "notes_on_the_results": {"doubts": ["This is one patch of 1.5 nm² of one glass, whose sites differ from each other and from other patches'. It has a hollow about 5 Å deep. In r²SCAN+rVV10 its three water molecules gain 1.35, 1.05 and 0.44 eV in turn, so the last is too weakly bound to stay even in moist air, and the second would probably desorb in a hot, dry reactor.", "The layer is crowded, in that its weakest molecule gains 1.0 eV less than a lone one in r²SCAN+rVV10. Any one molecule's loss can relieve that, so a fast loss may only thin the layer."]}, "run_times": ["r²SCAN+rVV10 relaxation, with the learned potential PET-MAD choosing the steps, 2 runs (138 to 153 atoms): 91 to 101 s each on 16 vCPUs (AMD EPYC).", "r²SCAN+rVV10 single point, with a search for lower electronic states, 6 runs (138 to 153 atoms): 114 to 260 s each on 16 vCPUs (AMD EPYC).", "search for the step's paths with the learned potential PET-MAD and D3(BJ) (153 atoms): 3,445 s on 32 vCPUs (Intel Xeon).", "r²SCAN+rVV10 search for saddles and their ends in the DFT code, with the learned potential PET-MAD choosing the steps (153 atoms): 644 s on 16 vCPUs (AMD EPYC).", "r²SCAN+rVV10 relaxation of a molecule in the DFT code, with the learned potential PET-MAD choosing the steps (15 atoms): 84 s on 8 vCPUs (Intel Xeon).", "r²SCAN+rVV10 single point of a molecule in the DFT code, with a search for lower electronic states (15 atoms): 42 s on 8 vCPUs (AMD EPYC).", "rev-vdW-DF2 single point of a molecule in the DFT code, with a search for lower electronic states (15 atoms): 29 s on 8 vCPUs (AMD EPYC).", "optB88-vdW single point of a molecule in the DFT code, with a search for lower electronic states (15 atoms): 30 s on 8 vCPUs (AMD EPYC).", "HSE06-D3(BJ) single point of a molecule in the DFT code, with a search for lower electronic states (15 atoms): 40 s on 8 vCPUs (AMD EPYC).", "ωB97M-V single point of a molecule in the DFT code, with a search for lower electronic states (15 atoms): 92 s on 8 vCPUs (AMD EPYC).", "rev-vdW-DF2 single point, with a search for lower electronic states (153 atoms): 610 s on 16 vCPUs (Intel Xeon).", "optB88-vdW single point, with a search for lower electronic states (153 atoms): 198 s on 16 vCPUs (Intel Xeon).", "HSE06-D3(BJ) single point, with a search for lower electronic states (153 atoms): 26 s on one H100.", "ωB97M-V single point, with a search for lower electronic states (153 atoms): 52 s on one H100.", "rev-vdW-DF2 single points on 3 structures in the DFT code, with a search for lower electronic states (153 atoms): 273 s on 16 vCPUs (Intel Xeon).", "optB88-vdW single points on 3 structures in the DFT code, with a search for lower electronic states (153 atoms): 551 s on 16 vCPUs (Intel Xeon).", "HSE06-D3(BJ) single points on 3 structures in the DFT code, with a search for lower electronic states (153 atoms): 63 s on one H100.", "ωB97M-V single points on 3 structures in the DFT code, with a search for lower electronic states (153 atoms): 150 s on one H100.", "r²SCAN+rVV10 force constants by finite differences in the DFT code, 9 runs (138 to 153 atoms): 159 to 1,194 s each on 16 vCPUs (AMD EPYC, Intel Xeon).", "r²SCAN+rVV10 force constants by finite differences in the DFT code (15 atoms): 503 s on 8 vCPUs (AMD EPYC)."]}